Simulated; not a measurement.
{"material": "amorphous Al₆₅Hf₁₉Ti₁₆ oxide", "nominal_atomic_percent": {"Al": 24.3, "Hf": 7.1, "O": 62.62, "Ti": 5.98}, "how_its_cells_were_made": "The learned potential PET-MAD-S 1.6 cooled 6 melts of about 99 atoms (starting temperature 3000 to 3600 K) at 65 to 79 K/ps, with its pressure corrected to DFT's, to 45% of their starting temperature, and then to 300 K in a few ps. VASP, in r²SCAN+rVV10 without spin, then relaxed each glass's atoms and volume at 0 K. Springs kept the hot anions from pairing. So fast a quench leaves more disorder than a real glass has, and the composition may really crystallise or unmix.", "cell": "Number 2 of 6. One cell's values scatter about the glass's.", "atoms_in_the_cell": {"Al": 24, "Hf": 7, "O": 62, "Ti": 6}, "structure": {"method": "A learned potential's quench, last relaxed in r²SCAN+rVV10 by our DFT code.", "cubic_cell_side_angstrom": 10.371, "positions_angstrom": {"Al": [[2.86, 7.33, 4.59], [3.03, 7.69, 7.72], [7.26, 1.6, 0.14], [5.47, 0.08, 1.05], [2.78, 1.56, 6.48], [0.88, 3.63, 7.19], [3.07, 9.61, 10.28], [3.12, 2.66, 3.54], [0.58, 9.12, 9.34], [3.56, 4.98, 9.01], [10.31, 2.08, 2.65], [0.76, 5.98, 8.98], [7.88, 6.78, 7.49], [5.96, 2.65, 2.98], [3.84, 2.16, 9.5], [5.41, 8.45, 6.18], [4.3, 10.23, 4.07], [6.37, 4.18, 6.62], [1.49, 3.97, 0.84], [0.32, 7.79, 6.63], [0.79, 1.56, 10.14], [8.62, 7.33, 10.06], [5.45, 7.97, 9.14], [3.39, 4.52, 6.03]], "Hf": [[8.8, 9.44, 1.77], [0.86, 7.38, 1.62], [8.55, 5.26, 2.18], [1.24, 9.97, 4.21], [7.8, 0.26, 4.74], [0.96, 5.04, 3.82], [9.63, 0.77, 7.27]], "O": [[4.89, 8.84, 0.19], [6.78, 7.36, 6.07], [6.27, 1.16, 9.12], [0.04, 9.22, 7.64], [7.14, 7.53, 9.01], [6.11, 2.45, 6.72], [1.96, 6.67, 3.06], [4.94, 5.03, 6.38], [5.34, 9.14, 7.79], [3.89, 1.38, 7.83], [1.13, 1.86, 7.07], [0.19, 2.64, 1.03], [4.18, 6.7, 8.7], [8.16, 5.52, 0.19], [7.27, 2.11, 4.23], [1.37, 10.31, 0.08], [0.21, 4.2, 5.62], [9.62, 3.58, 3.34], [4.44, 1.49, 3.42], [4.51, 6.9, 3.72], [0.79, 7.43, 10.0], [4.95, 6.35, 1.34], [6.07, 1.82, 1.43], [7.09, 6.42, 3.22], [2.17, 2.63, 10.0], [9.81, 1.14, 9.15], [9.57, 6.21, 3.82], [7.27, 10.24, 0.75], [9.35, 6.5, 8.63], [5.7, 9.92, 5.19], [7.7, 0.2, 6.75], [2.1, 5.24, 10.05], [2.99, 2.94, 5.33], [2.9, 0.25, 5.34], [8.12, 2.98, 9.98], [8.9, 2.62, 6.7], [2.69, 8.31, 1.14], [7.57, 4.69, 5.32], [2.52, 9.02, 8.71], [3.98, 0.74, 0.24], [4.6, 3.71, 9.48], [7.36, 5.03, 7.83], [4.62, 3.89, 3.35], [1.47, 1.49, 3.38], [2.43, 5.62, 5.11], [6.91, 4.13, 2.4], [5.23, 9.52, 2.56], [3.1, 8.95, 3.61], [0.28, 5.29, 1.59], [9.86, 0.22, 5.2], [2.53, 4.31, 7.57], [3.75, 7.83, 6.11], [9.07, 0.83, 2.7], [8.07, 8.84, 3.77], [1.24, 8.18, 5.22], [0.37, 9.1, 2.56], [8.95, 7.35, 1.52], [0.04, 4.28, 8.62], [2.12, 3.82, 2.57], [1.48, 6.8, 7.55], [9.33, 9.03, 10.19], [9.14, 7.14, 6.22]], "Ti": [[4.23, 7.97, 2.09], [5.43, 5.49, 2.83], [8.55, 4.44, 9.13], [5.85, 0.86, 7.47], [8.78, 3.44, 5.13], [8.08, 7.14, 4.58]]}}, "density": {"method": "The volume that VASP's r²SCAN+rVV10 gave after the learned potential's quench.", "known_error": "It was 4% from the measured density (root mean square) in 45 oxide glasses and dense films.", "g_per_cm3": 4.73}, "thermal_conductivity": {"method": "Calculated by the harmonic theory of Allen and Feldman, in r²SCAN+rVV10 without spin, by our plane-wave PAW DFT code. That relaxed the cell's atoms again at its volume, to 0.003 eV/Å, and found its force constants by perturbation theory, at 500 eV and Γ. They were interpolated to 4×4×4 wavevectors, with the long-ranged forces of the Born charges. A mode's diffusivity sums its couplings to the others by the heat flux, and we gave that sum's delta function a Gaussian's standard deviation of 1.4 meV, which is four spacings of the lower half of the modes. The modes have Bose–Einstein statistics, and the structure is frozen at every temperature. Anharmonicity, the long free paths of sound waves, any electrons' heat and a film's interfaces are left out.", "known_error": "It usually reads low, and it failed its check on films. For about 55 bulk oxide glasses at room temperature, it gave a median 0.8 of the measured value, and 0.65 to 1.1 for eight in ten. About a quarter of those were measured as diffusivities, which we multiplied by our own heat capacities. For 19 oxide and nitride films the median was 0.8 too, but that range was 0.5 to 1.6, and it predicted the changes between one laboratory's films no better than assuming none. In–Zn and In–Ga–Zn oxides read 0.45 to 0.75, and no oxide of Hf or Zr could be checked. Other temperatures are nearly unchecked, and the cold values can be much lower still, as Si₃N₄'s was at 100 K.", "at_300_k_w_per_m_k": 1.12, "along_x_y_and_z_at_300_k_w_per_m_k": [1.14, 1.15, 1.07], "by_temperature_w_per_m_k": {"100 K": 0.434, "150 K": 0.679, "200 K": 0.87, "250 K": 1.01, "300 K": 1.12, "400 K": 1.26, "500 K": 1.34, "600 K": 1.38}}, "dielectric_response": {"method": "Perturbation theory in r²SCAN+rVV10 by our DFT code, on a shifted 2×2×2 mesh, with the ions' part from the harmonic modes at Γ. One soft mode can dominate that part in a cell.", "known_error": "These weren't themselves checked against measurements. In 356 oxide cells both constants were a median 2% above those of a method in VASP, whose static constant erred by about 25% against measured oxides. That one was 1.6 to 1.8 times too high for five of nine films with much La or Zr, and only 0.4 to 0.6 of the four highest measured constants, those of Nb₂O₅, SrTa₂O₆, LaLuO₃ and a bismuth borate.", "electronic_dielectric_constant": 3.51, "static_dielectric_constant": 11.6, "mean_born_charges_e": {"Al": 2.95, "Hf": 4.67, "O": -2.08, "Ti": 4.2}}, "run_times": ["r²SCAN+rVV10 relaxation, perturbation theory with a field and Allen–Feldman sums in our DFT code (99 atoms): 474 s on 16 vCPUs (AMD EPYC)."]}